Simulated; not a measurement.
{"formula": "K2ReH9", "space_group": "P-62m", "property": "relaxed structure and ground state", "method": {"name": "vdW-DF2", "program": "VASP 6.6.1", "in_general": "The crystal is relaxed with density functional theory in VASP, a plane-wave PAW code, using vdW-DF2, a nonlocal van der Waals functional, with spin. DFT starts from a learned potential's guess (PET-MAD or PET-OMat) where that lies near the starting structure, and from the starting structure too where the guess goes far. A few collinear magnetic orders are tried wherever a moment survives, and the relaxation keeps the starting symmetry unless such an order lowers it. All this is at 0 K, for perfectly ordered crystals, without zero-point energy, spin–orbit coupling or a Hubbard U. VASP gives the energies, forces and stresses, and our own optimiser moves the atoms and the cell, with the stress corrected for the finite cutoff."}, "values": {"volume_Å3_per_atom": 12.38, "density_g_per_cm3": 3.06, "formation_energy_eV_per_atom": -0.285, "band_gap_eV": 5.03, "least_direct_gap_eV": 5.12, "magnetic_order": "none"}, "structure": {"cell": {"a": 9.612, "c": 5.57}, "sites": [["K", "3f", 0.4084, 0, 0], ["K", "3g", 0.7382, 0, 0.5], ["Re", "1a", 0, 0, 0], ["Re", "2d", "1/3", "2/3", 0.5], ["H", "3f", 0.8226, 0, 0], ["H", "6i", 0.1285, 0, 0.2177], ["H", "6k", 0.1452, 0.5035, 0.5], ["H", "12l", 0.217, 0.685, 0.2768]], "relaxed_in": "vdW-DF2", "starting_structure": "a measured one from the Crystallography Open Database", "before_relaxation": {"space_group": "P-62m", "cell": {"a": 9.599, "c": 5.549}, "sites": [["K", "3f", 0.4124, 0, 0], ["K", "3g", 0.7373, 0, 0.5], ["Re", "1a", 0, 0, 0], ["Re", "2d", "1/3", "2/3", 0.5], ["H", "3f", 0.825, 0, 0], ["H", "6i", 0.1288, 0, 0.2077], ["H", "6k", 0.1442, 0.5127, 0.5], ["H", "12l", 0.2238, 0.6916, 0.2805]]}}, "measured": ["Measured at an unlisted temperature: a = 9.599 Å and c = 5.549 Å (Bronger et al., Zeitschrift für anorganische und allgemeine Chemie 625, 1143, 1999; COD 1520899). The relaxed volume is 0.7% larger. In the measured cell, the relaxed fractional coordinates put every atom within 0.10 Å of its measured place."], "notes_on_the_results": {"notes": ["Relaxed K₂ReH₉: space group P-62m, 36 atoms in the primitive cell, 12.38 Å³ per atom, 3.06 g/cm³", "Neighbours: K1 has 14 H at 2.87 to 3.06 Å. K2 has 12 H (8 at 2.69, 2 at 2.90 and 2 at 3.04 Å). Re1 and Re2 have 9 H at 1.70 to 1.74 Å [ReH₉ tricapped trigonal prism]. H1 has 1 Re at 1.70 Å and 2 K at 2.90 Å. H2 and H4 have 1 Re at 1.73 to 1.74 Å and 3 K at 2.69 to 3.06 Å. H3 has 1 Re at 1.70 Å and 3 K at 3.04 Å. The shortest K–Re distance is 3.60 Å.", "Formation energy: −0.285 eV per atom, from bcc K (space group Im-3m), hcp Re (space group P6_3/mmc) and H₂ molecules.", "Magnetism: no moments survive from a start with parallel spins.", "Band gap (vdW-DF2): 5.03 eV, indirect, from A to a point near k = (0.25, 0.25, 0). The least direct gap is 5.12 eV, at a point near k = (0.3, 0.27, 0.5). Here k is in the reciprocal axes of the conventional cell."]}, "run_times": {"this_calculation": ["The learned potential PET-MAD, first guess at the structure, which DFT may not use (36 atoms): 11 s on 4 vCPUs (AMD EPYC).", "VASP, vdW-DF2 single point, 2 runs (36 atoms): 1.7 min (54 k-points) and 4.0 min (16 k-points, spin-polarised, light settings) on 32 vCPUs (AMD EPYC).", "The learned potential PET-OMat, finite-difference Hessian to precondition DFT's relaxation (36 atoms): 12 s on 4 vCPUs (AMD EPYC).", "VASP, vdW-DF2 relaxation (36 atoms, 16 k-points, 6 steps): 7.3 min on 32 vCPUs (AMD EPYC).", "VASP, vdW-DF2 single point with band energies (36 atoms, 36 k-points, bands at 95 k-points): 6.3 min on 32 vCPUs (AMD EPYC).", "Together these used 10 vCPU-hours."]}}